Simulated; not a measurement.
{"formula": "Cu2MgSiTe3S", "space_group": "Cm", "property": "point defect", "of": {"defect": "Si vacancy"}, "method": {"name": "r²SCAN+rVV10 supercell at one k-point, searched from several starting structures in PBEsol, corrected for its size, and set against HSE06's band edges", "program": "VASP 6.6.1, with our DFT code for the band edges and the permittivity, our DFT code for the search for higher spins, and pydefect 0.10.1 for the correction"}, "notes": ["Charges from +2 to −4 were calculated, in a supercell of 48 atoms whose images lie 10.9 Å apart. There, at one mean-value k-point, away from Γ, VASP relaxed 50 defect structures with PBEsol, and then, with r²SCAN+rVV10, the best at each charge that the defect held. A relaxation stops, often at its first step in the second functional, once it is predicted to gain under 4 meV more in the first or 8 meV in the second, and that gain is counted. One that runs out of steps may have up to 50 meV left. The size correction (after Kumagai and Oba) uses a static permittivity of 9.8 to 10.7 by axis.", "The remaining notes are on the crystal's structure and ground state.", "r²SCAN+rVV10 puts Cu's and Ag's filled d levels too high, so such a compound's gap is typically 0.6 to 1.1 eV too narrow, and can close."], "caution": "Some of these results are doubtful; see the notes after them.", "structure": {"cell": {"a": 8.384, "b": 8.391, "c": 6.968, "beta": 125.8}, "sites": [["Cu", "4b", 0, 0.225, 0], ["Mg", "2a", 0.4545, 0, 0.4455], ["Si", "2a", 0.0048, 0, 0.4664], ["Te", "2a", 0.6314, 0, 0.2041], ["Te", "4b", 0.1253, 0.2365, 0.7413], ["S", "2a", 0.0916, 0, 0.2256]], "relaxed_in": "r²SCAN+rVV10", "starting_structure": "a calculated one from the Open Quantum Materials Database"}, "values": {"host_band_gap_eV": 1.72, "stable_charges": null, "transition_levels": [{"charges": "+2/0", "above_valence_band_eV": null, "below_conduction_band_eV": null}, {"charges": "0/-1", "above_valence_band_eV": null, "below_conduction_band_eV": null}, {"charges": "-1/-2", "above_valence_band_eV": null, "below_conduction_band_eV": null}, {"charges": "-2/-3", "above_valence_band_eV": null, "below_conduction_band_eV": null}], "formation_energy_with_fermi_level_at_valence_band_top_eV": {"+2": null, "+1": 2.59, "0": null, "-1": null, "-2": null, "-3": null, "-4": null}, "formation_energy_with_fermi_level_in_mid_gap_eV": null, "growth_for_these_energies": {"favours_the_defect": "most", "chemical_potentials_from_elements_at_0_K_eV": {"Si": -0.02}, "in_equilibrium_with": ["the phases into which the crystal would decompose, in its place", "solid Cu₄Si from our own calculations", "solid Si₂Te₃ from our own calculations", "solid Cu₃SiTe₄ from Alexandria"]}, "unpaired_electrons": {"+2": 0, "0": null, "-1": null, "-2": null, "-3": null}}, "ground_state": {"method": "r²SCAN+rVV10", "program": "our DFT code", "energy_above_hull_meV_per_atom": 87, "magnetic_order": "none"}, "notes_on_the_results": {"notes": ["Aligned by the mean electrostatic potential, HSE06's valence-band top lies 0.47 eV below r²SCAN+rVV10's, and its conduction-band bottom 0.07 eV above r²SCAN+rVV10's, whose gap is 1.18 eV with the supercell's settings. These values leave out spin–orbit coupling, which narrows the ground state's gap by 0.08 eV. Unless it is said below, a deep level stays put while those edges move, so its depth changes by that edge's shift.", "At a charge of −3, with one unpaired electron and 49% of the atoms' spin on two Te, its nearest S (at first 2.18 Å away) moves about 0.1 Å outwards, and its 3 nearest Te (at first 2.53 Å away) move about 0.15 Å inwards. At a charge of −2, its nearest S (at first 2.18 Å away) moves about 0.1 Å outwards, and its 3 nearest Te (at first 2.53 Å away) move about 0.15 Å inwards, and two Te have formed a bond of 3.30 Å. At a charge of −1, with one unpaired electron and 36% of the atoms' spin on one Te, one Te atom nearby moves 1.0 Å towards the site, and then has 1 Cu at 2.51 Å, 1 Mg at 2.85 Å and 1 Te at 2.95 Å. At a charge of 0, one Te atom nearby moves 1.2 Å towards the site, and then has 1 Cu at 2.52 Å, 2 Te at 2.92 to 3.07 Å and 1 Mg at 3.06 Å. At a charge of +2, one Te atom nearby moves 2.3 Å, into the empty site, and then has 1 S at 2.53 Å and 2 Te at 2.85 Å.", "These energies put the crystal 87 meV per atom above its competing phases of other formulas, so it is taken as level with them, which narrows the chemical potentials' range or fixes them.", "Where a closed shell's last filled and first empty orbitals lay close in energy and were at least partly localised, our DFT code relaxed it in r²SCAN+rVV10 both without spin and as a triplet. For the charge of 0, where they lay 0.23 eV apart, the triplet lies 0.38 eV higher than the closed shell once the spread carriers have moved with the band edges (0.09 eV lower before). So the spin at 0 is unsure in r²SCAN+rVV10. For the charge of −2, where they lay 0.18 eV apart, the triplet lies 0.51 eV higher than the closed shell once the spread carriers have moved with the band edges (0.04 eV higher before). So the spin at −2 is unsure in r²SCAN+rVV10. No state with opposed spins and no net moment was sought.", "At a charge of +2 and 0 at least one starting structure didn't settle, or rearranged the whole cell, and is left out. At a charge of −2 or above, the vacancy's holes can bond the anions around it in many ways. So further starting structures brought those anions together, or moved one towards the empty site. The most promising new structures, if any, were also relaxed in r²SCAN+rVV10, and count where it finds them clearly lower. A still lower one isn't ruled out. Not every starting structure settled in the search for a distortion that traps a hole at a charge of −2, so a lower state at a charge of −1 may have been missed.", "This method gives each carrier all of its band edge's move from r²SCAN to HSE06, or none of it, though a carrier may really take a part. Carriers that several atoms near the defect share are given none, which may leave the calculated state too low at a charge of +2, +1, 0, −1, −2 and −3. So the energy at a charge of +2, 0, −1 or −2 turns on that, and isn't settled. That leaves the list of stable charges, the formation energy in mid-gap and the levels (+2/0), (0/−1), (−1/−2) and (−2/−3) unsettled.", "The closed shell at a charge of −4 didn't come out stable, but may be, since in r²SCAN the size correction and the valence-band top's move to HSE06's come to over two thirds of its level's height.", "No growth is in equilibrium with so unstable a crystal. Its own atoms' chemical potentials are on average 0.09 eV higher than those that are used, and one element's may be many times that, which would shift the formation energies, but not the levels.", "The size correction reaches 3.5 eV, so the energy at a charge of −3 and −4 is less sure. At a charge of +2 it has in effect become Te on Si's site beside a vacancy of Te. No barrier to that change was calculated, so a plain vacancy may persist, with other levels. Only the nearest neighbours are listed, so longer bonds may be left out.", "Separate calculations, on this crystal or similar ones, suggest that, at a charge of 0, −1, −2, −3 or −4, the vacancy may have a lower structure than this search found, in which an atom of another element has left its own site for the empty one. So the values that this is estimated to change most aren't given, and others may be off by some tenths of an eV. The other values and notes are for the structures that were found, which may persist behind a barrier that wasn't calculated."], "on_the_method": {"known_error": "This sort of defect wasn't checked systematically, but donors' levels deeper than 0.1 eV were 0.4 eV from measured ones on average, and anion vacancies' 0.6 eV; formation energies were 0.5 eV off for Schottky and Frenkel pairs, nearly all in halides, and a like calculation of neutral oxygen vacancies was 0.8 eV off."}}, "run_times": {"this_property": ["Our DFT code, r²SCAN single point, 2 runs (8 atoms): 10 s (60 k-points) and 24 s (200 k-points) on 4 vCPUs (AMD EPYC).", "Our DFT code, r²SCAN single point with band energies, 2 runs (8 atoms, 60 k-points): 10 s (bands at 21 k-points) and 30 s (bands at 106 k-points) on 4 vCPUs (AMD EPYC).", "Our DFT code, HSE06 single point with band energies (8 atoms, 75 k-points, bands at 5 k-points): 2.0 min on 16 vCPUs (AMD EPYC).", "Our DFT code, r²SCAN single point with band energies (8 atoms, 100 k-points, bands at 4 k-points): 13 s on 4 vCPUs (AMD EPYC).", "Our DFT code, r²SCAN DFPT Γ-point phonons, permittivity and Born charges with their ground state (8 atoms, 120 k-points, further k-points of its own for the field's response): 71 s on 16 vCPUs (AMD EPYC).", "pydefect, finite-size charge corrections, 46 runs: 2 to 4 s each on 4 vCPUs (AMD EPYC), summing to 1.8 min.", "Our DFT code, r²SCAN+rVV10 relaxation of a supercell's atoms, to compare its spins, 4 runs (47 atoms, 1 k-point): from 83 s (2 steps) to 5.9 min (spin-polarised, 5 steps) on 4 vCPUs (Intel Xeon), summing to 14 min.", "Its runs, timed or not, include those on the perfect crystal, and any on an element, but not those behind its hull of competing phases."]}}